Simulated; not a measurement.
{"formula": "CsNaHfO3", "space_group": "Cmcm", "property": "Bader charges", "method": {"name": "r²SCAN, with Bader's analysis of the density", "program": "our DFT code", "known_error": "In our tests on over 100 crystals, our DFT code's and VASP's mean charges of an element differed by 0.01 e in the median, and by about 0.3 e at most, in perchlorates, where our DFT code's match a calculation with all the electrons."}, "notes": ["Sites are numbered by element in the order of the structure's list, and are given only where an element's atoms differ by 0.05 e or more.", "A Bader charge is not an oxidation state: in a salt it's usually smaller, and in an alloy it also counts how the atoms share the space.", "Our own script averages the atoms' charges, and gives any maximum of the density on a bond between two like atoms of a non-metal or metalloid to those atoms.", "The values leave out spin–orbit coupling.", "The remaining notes are on the crystal's structure and ground state.", "The gap in r²SCAN is typically 20 to 30% too narrow, by our tests."], "structure": {"cell": {"a": 6.138, "b": 11.51, "c": 5.897}, "sites": [["Cs", "4c", 0, 0.2306, 0.25], ["Na", "4c", 0, 0.9252, 0.25], ["Hf", "4c", 0, 0.5529, 0.25], ["O", "4c", 0, 0.7179, 0.25], ["O", "8e", 0.2821, 0, 0]], "relaxed_in": "r²SCAN", "starting_structure": "a calculated one, made by putting other elements into a structure from the Materials Project or the Crystallography Open Database and relaxing it with the learned potential PET-OMat"}, "values": {"mean_charges_e": {"Cs": 0.81, "Na": 0.88, "Hf": 2.53, "O": -1.41}, "charges_of_unlike_sites_e": {"O1": -1.37, "O2": -1.43}, "mean_basin_volumes_Å3": {"Cs": 32.5, "Na": 8.7, "Hf": 11.2, "O": 17.3}}, "ground_state": {"method": "r²SCAN", "program": "our DFT code", "energy_above_hull_meV_per_atom": 34, "magnetic_order": "none"}, "run_times": {"this_property": ["Our DFT code, r²SCAN single point with Bader charges (12 atoms, 200 k-points): 13 s on 4 vCPUs (Intel Xeon)."]}}